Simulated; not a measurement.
{"conductor": "Mo (bcc)", "boundary": "Σ7 (321)[-111] symmetric tilt boundary", "disorientation_deg": 38.2, "guest": "Ag", "series": ["The resistance that guests add to the Σ7 (321)[-111] symmetric tilt boundary of Mo (bcc)", "The resistance that Ag adds to conductors' grain boundaries"], "method": "Landauer transmission at zero bias between two semi-infinite perfect crystals, from plane-wave PAW DFT in our DFT code, in r²SCAN, PBEsol and LAK (the meta-GGA of Lebeda, Aschebrock and Kümmel), all on one structure. The junction's potential comes from a slab of 59 atoms, with about 15 Å or more of each crystal, k-points that span 38 Å or more, a Gaussian smearing of 0.1 eV and no search for lower electronic states. Each crystal's potential comes from a bulk run of its own. The plane waves fade out smoothly around 450 eV in r²SCAN, 330 eV in PBEsol and 570 eV in LAK. The conductance per area, G, is averaged over the electrons' energies at 300 K, with the atoms at rest, and is summed over 1,606 inequivalent k-points in r²SCAN, which the program refined. With G₁ and G₂ the perfect crystals' ballistic conductances, the specific resistance is 1/G − (1/G₁ + 1/G₂)/2, a formula that takes the arriving electrons' directions to be randomised. 1 fΩ m² is 10⁻¹⁵ Ω m². Those sizes and methods are of the cell with 5.38 guests per nm². The clean boundary has the same cutoffs, in its own repeat.", "structure_found_by": "The clean boundary is flat, ordered and at 0 K. 2,444 trials on interatomic potentials, ranked by the learned potential PET-MAD, proposed its forms. r²SCAN relaxed the best in a periodic bicrystal, whose boundaries are about 13 Å apart, and this is the lowest that ended soundly, or the simplest that ties with it. It was then set between two perfect crystals at r²SCAN's lattice, which were held at the offset of that bicrystal's grains, and r²SCAN relaxed the 20 Å between them again, in a slab with about 7 Å or more of each. At 1.08 guests per nm², a learned potential proposed the guest's sites, r²SCAN relaxed 6 of them, and the lowest sound one was taken. Each denser cell starts from that site in a smaller repeat, with no new search, so it needn't be the lowest form at its coverage, and whether it would form wasn't calculated. Every cell was relaxed as a bicrystal with guests at one of its two boundaries, whose grains could part and slide, and then between perfect crystals as the clean one was. The guests are an ordered array, and not a random one. The dilute guest had no moment over 0.1 μB, so no cell has spin.", "tests": "On 15 ordered grain boundaries in 11 conductors, 25 Å of each crystal in the slab changed the resistance by at most 0.5%. Relaxing a region about 10 Å thicker around each of those boundaries changed its resistance by at most 2%. As a second code, SIESTA with TBtrans repeated 200 of our smaller ordered boundaries in PBEsol, on the same structures and by the same formula. Of those, 95 had a guest, and 183 were drawn at random. It gave no result on 2 more. Our DFT code's whole resistance differed from SIESTA's by a median 1.3%, and by at most 20%. In seven null tests, in which the guest was the host's own atom in a shaken supercell, the resistance came within 1.5% of the clean boundary's, and our margin for a real change is twice that. Without the refined run, what the guests add in the main method moved by a median 0.2% of the clean boundary's resistance, and by at most 3%, in 51 cells of 19 cases. A null test at copper's coherent twin was then 3.6% off, so without that run the margin is 7% at a boundary that reflects under a tenth.", "lab_check": "We found no usable measurement of what a known amount of an impurity adds to a boundary's resistance. On elemental metals' clean boundaries this method missed its lab check, as in earlier studies, since real polycrystals resisted up to several times as much.", "the_dilute_site": {"about": "In r²SCAN, PBEsol and RPBE, on r²SCAN's structures, scaled to each method's lattice, at a fixed length and at 0 K. A negative energy favours the boundary over the guest's lowest site in the bulk. In 20 tests, twice the area moved such an energy by about 0.04 eV on average (3 to 6% of the mean size), and by 0.2 eV at most. The lab check above isn't of these energies.", "sort": "in place of Mo", "distance_from_the_boundary's_plane_A": 0.64, "segregation_energy_eV": {"r²SCAN": -0.82, "PBEsol": -0.76, "RPBE": -0.84}}, "by_coverage": [{"guests_per_nm2": 1.08, "guests'_spacing_along_their_rows_and_between_those_A": [9.3, 9.9], "doubts": ["Some of these results are doubtful; see the notes after them."], "results": {"r²SCAN": {"specific_resistance_fOhm_m2": 0.827, "conductance_per_fOhm_m2": 0.6004, "perfect_crystal's_ballistic_conductance_per_fOhm_m2": 1.19, "percent_of_channels_reflected": 49.6, "program's_estimate_of_the_k_sum's_error_in_the_conductance_percent": 0.9}, "PBEsol": {"specific_resistance_fOhm_m2": 0.794, "conductance_per_fOhm_m2": 0.6229, "perfect_crystal's_ballistic_conductance_per_fOhm_m2": 1.23, "percent_of_channels_reflected": 49.5, "program's_estimate_of_the_k_sum's_error_in_the_conductance_percent": 0.8}, "LAK": {"specific_resistance_fOhm_m2": 0.866, "conductance_per_fOhm_m2": 0.5751, "perfect_crystal's_ballistic_conductance_per_fOhm_m2": 1.15, "percent_of_channels_reflected": 49.8, "program's_estimate_of_the_k_sum's_error_in_the_conductance_percent": 0.8}}, "clean_boundary's_specific_resistance_fOhm_m2": {"r²SCAN": 0.767, "PBEsol": 0.738, "LAK": 0.802}, "added_resistance_fOhm_m2": {"r²SCAN": 0.06, "PBEsol": 0.056, "LAK": 0.064}, "added_as_percent_of_the_clean": {"r²SCAN": 8, "PBEsol": 8, "LAK": 8}, "agreement": "All 3 methods with a value have it raise the resistance, by 8%.", "in_r²SCAN": {"guest's_neighbours_within_1.25_times_its_shortest_bonds_A": {"Mo": [2.77, 2.78, 2.87, 2.89, 2.91, 3.08, 3.1, 3.12, 3.21, 3.21, 3.23, 3.29]}, "widening_over_the_clean_boundary_A": 0.02, "grains'_slide_from_the_start_A": 0.22, "largest_change_in_a_distance_under_3.5_A_from_the_start_A": 0.15, "guest's_Bader_charge_e": -0.47}, "notes_on_the_results": {"doubts": ["In r²SCAN and PBEsol and LAK this cell or the clean one lacks the second, refined self-consistent run, so their difference is less sure.", "In the transmission's longer slab r²SCAN leaves a force of 0.12 eV/Å on a relaxed atom."]}}, {"guests_per_nm2": 2.69, "guests'_spacing_along_their_rows_and_between_those_A": [5.5, 6.8], "doubts": ["Some of these results are doubtful; see the notes after them."], "results": {"r²SCAN": {"specific_resistance_fOhm_m2": 0.888, "conductance_per_fOhm_m2": 0.5788, "perfect_crystal's_ballistic_conductance_per_fOhm_m2": 1.19, "percent_of_channels_reflected": 51.4, "program's_estimate_of_the_k_sum's_error_in_the_conductance_percent": 0.7}, "PBEsol": {"specific_resistance_fOhm_m2": 0.845, "conductance_per_fOhm_m2": 0.6037, "perfect_crystal's_ballistic_conductance_per_fOhm_m2": 1.23, "percent_of_channels_reflected": 51.0, "program's_estimate_of_the_k_sum's_error_in_the_conductance_percent": 0.7}, "LAK": {"specific_resistance_fOhm_m2": 0.942, "conductance_per_fOhm_m2": 0.551, "perfect_crystal's_ballistic_conductance_per_fOhm_m2": 1.15, "percent_of_channels_reflected": 51.9, "program's_estimate_of_the_k_sum's_error_in_the_conductance_percent": 0.8}}, "clean_boundary's_specific_resistance_fOhm_m2": {"r²SCAN": 0.767, "PBEsol": 0.738, "LAK": 0.802}, "added_resistance_fOhm_m2": {"r²SCAN": 0.122, "PBEsol": 0.106, "LAK": 0.14}, "added_as_percent_of_the_clean": {"r²SCAN": 16, "PBEsol": 14, "LAK": 18}, "agreement": "All 3 methods with a value have it raise the resistance, by 14% to 18%.", "in_r²SCAN": {"guest's_neighbours_within_1.25_times_its_shortest_bonds_A": {"Mo": [2.76, 2.76, 2.79, 2.81, 2.92, 3.04, 3.07, 3.12, 3.17, 3.21, 3.33, 3.38, 3.44]}, "widening_over_the_clean_boundary_A": 0.04, "grains'_slide_from_the_start_A": 0.37, "largest_change_in_a_distance_under_3.5_A_from_the_start_A": 0.31, "guest's_Bader_charge_e": -0.5}, "notes_on_the_results": {"doubts": ["From its start at the searched site the grains slid by 0.4 Å, and neighbours' distances changed by up to 0.3 Å. So the boundary has changed its form, and the added resistance includes that.", "In r²SCAN and PBEsol and LAK this cell or the clean one lacks the second, refined self-consistent run, so their difference is less sure.", "In the transmission's longer slab r²SCAN leaves a force of 0.12 eV/Å on a relaxed atom."]}}, {"guests_per_nm2": 5.38, "guests'_spacing_along_their_rows_and_between_those_A": [2.7, 6.8], "doubts": ["Some of these results are doubtful; see the notes after them."], "results": {"r²SCAN": {"specific_resistance_fOhm_m2": 1.01, "conductance_per_fOhm_m2": 0.5402, "perfect_crystal's_ballistic_conductance_per_fOhm_m2": 1.19, "percent_of_channels_reflected": 54.7, "program's_estimate_of_the_k_sum's_error_in_the_conductance_percent": 0.8}, "PBEsol": {"specific_resistance_fOhm_m2": 0.97, "conductance_per_fOhm_m2": 0.5611, "perfect_crystal's_ballistic_conductance_per_fOhm_m2": 1.23, "percent_of_channels_reflected": 54.4, "program's_estimate_of_the_k_sum's_error_in_the_conductance_percent": 0.8}, "LAK": {"specific_resistance_fOhm_m2": 1.08, "conductance_per_fOhm_m2": 0.5134, "perfect_crystal's_ballistic_conductance_per_fOhm_m2": 1.15, "percent_of_channels_reflected": 55.2, "program's_estimate_of_the_k_sum's_error_in_the_conductance_percent": 0.7}}, "clean_boundary's_specific_resistance_fOhm_m2": {"r²SCAN": 0.767, "PBEsol": 0.738, "LAK": 0.802}, "added_resistance_fOhm_m2": {"r²SCAN": 0.246, "PBEsol": 0.231, "LAK": 0.273}, "added_as_percent_of_the_clean": {"r²SCAN": 32, "PBEsol": 31, "LAK": 34}, "agreement": "All 3 methods with a value have it raise the resistance, by 31% to 34%.", "in_r²SCAN": {"guest's_neighbours_within_1.25_times_its_shortest_bonds_A": {"Ag": [2.73, 2.73], "Mo": [2.78, 2.88, 2.88, 3.08, 3.08, 3.17, 3.18, 3.31, 3.31, 3.36]}, "widening_over_the_clean_boundary_A": 0.08, "grains'_slide_from_the_start_A": 0.39, "largest_change_in_a_distance_under_3.5_A_from_the_start_A": 0.34, "guest's_Bader_charge_e": -0.32}, "notes_on_the_results": {"doubts": ["From its start at the searched site the grains slid by 0.4 Å, and neighbours' distances changed by up to 0.3 Å. So the boundary has changed its form, and the added resistance includes that.", "In r²SCAN and PBEsol and LAK this cell or the clean one lacks the second, refined self-consistent run, so their difference is less sure.", "In the transmission's longer slab r²SCAN leaves a force of 0.11 eV/Å on a relaxed atom."]}}], "the_boundary": {"about": "In r²SCAN, for the clean boundary in the periodic bicrystal. A bond joins atoms within 3.8 Å. An atom is disturbed if its neighbours lie, as a root mean square, over a tenth of the shortest bond from their places in either grain.", "lattice_constants_A": [3.151, 3.151, 3.151], "energy_J_m2": 1.988, "excess_volume_A3_per_A2": 0.24, "repeat's_area_A2": 18.6, "the_boundary's_plane_is": "no mirror or glide plane", "disturbed_atoms_per_nm2": 32.3, "net_bonds_missing_per_nm2": 10.8, "shortest_distances_A": {"bicrystal": {"Mo–Mo": 2.5}, "bulk": {"Mo–Mo": 2.73}}}, "structure_at_5.38_guests_per_nm2": {"guest's_place_among_the_atoms_between_counted_from_0": 11, "repeat_in_the_plane_A": [[2.7287, 0.0, 0.0], [-0.9096, 6.8065, 0.0]], "lower_crystal": {"fills_the_heights_below_A": 3.262, "vectors_A": [[2.7287, 0.0, 0.0], [-0.9096, 6.8065, 0.0], [-0.9096, 2.4309, 0.8421]], "atoms_A": [["Mo", -0.007, 4.596, 6.209]]}, "atoms_between_A": [["Mo", 1.813, 4.105, 3.685], ["Mo", 0.898, 6.535, 4.52], ["Mo", 0.895, 2.159, 5.361], ["Mo", -0.011, 4.586, 6.206], ["Mo", -0.012, 0.219, 7.048], ["Mo", 1.818, 2.65, 7.897], ["Mo", 0.902, 5.079, 8.722], ["Mo", 0.906, 0.704, 9.577], ["Mo", 0.014, 3.13, 10.429], ["Mo", 1.781, 5.518, 11.191], ["Mo", 1.79, 1.252, 12.079], ["Ag", 0.649, 3.462, 13.526], ["Mo", -0.07, 6.15, 13.527], ["Mo", 1.791, 1.251, 14.971], ["Mo", 1.784, 5.519, 15.86], ["Mo", 0.019, 3.131, 16.619], ["Mo", 0.911, 0.706, 17.474], ["Mo", 0.907, 5.08, 18.333], ["Mo", 1.822, 2.648, 19.152], ["Mo", -0.009, 0.219, 20.006], ["Mo", 0.0, 4.586, 20.844], ["Mo", 0.902, 2.164, 21.692], ["Mo", 0.913, 6.534, 22.522]], "upper_crystal": {"fills_the_heights_above_A": 22.948, "vectors_A": [[-2.7287, 0.0, 0.0], [0.9096, -6.8065, 0.0], [0.9096, -2.4309, 0.8421]], "atoms_A": [["Mo", 1.818, 2.651, 19.159]]}}, "run_times": ["r²SCAN relaxation between two leads, in our DFT code, 2 runs (39 atoms): 66 to 108 s each on 16 vCPUs (AMD EPYC, Intel Xeon).", "r²SCAN relaxation of a bicrystal and its third vector, in our DFT code, 2 runs (150 atoms): 181 to 335 s each on 32 vCPUs (AMD EPYC, AMD EPYC 9755).", "r²SCAN relaxation between two leads, in our DFT code (195 atoms): 788 s on 32 vCPUs (Intel Xeon).", "r²SCAN transmission in our DFT code, 2 runs (118 to 295 atoms): 130 to 516 s each on one H100.", "PBEsol transmission in our DFT code, 2 runs (118 to 295 atoms): 121 to 501 s each on one H100.", "LAK transmission in our DFT code, 2 runs (118 to 295 atoms): 163 to 728 s each on one H100.", "r²SCAN transmission in our DFT code, 2 runs (59 atoms): 2,130 to 2,226 s each on 16 vCPUs (AMD EPYC 9755, Intel Xeon).", "PBEsol transmission in our DFT code, 2 runs (59 atoms): 1,058 to 1,766 s each on 16 vCPUs (AMD EPYC, AMD EPYC 9755).", "LAK transmission in our DFT code, 2 runs (59 atoms): 1,516 to 2,984 s each on 16 vCPUs (AMD EPYC, AMD EPYC 9755).", "r²SCAN relaxation of a bicrystal and its third vector, in our DFT code, 4 runs (30 to 60 atoms): 48 to 202 s each on 16 vCPUs (AMD EPYC, Intel Xeon).", "r²SCAN relaxation between two leads, in our DFT code (78 atoms): 14 s on one H100."]}